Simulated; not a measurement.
{"formula": "LaYGa6", "space_group": "P4/mmm", "property": "plasma frequency and Fermi velocity", "method": {"name": "r²SCAN", "program": "The DFT code and BoltzTraP2 26.3.1", "known_error": "In our tests on 28 metals, its plasma frequencies missed the measured ones by 13% in the median and were mostly too high, most of all in the magnets Fe and FeSn, at 1.7 and 2.6 times the measured."}, "notes": ["BoltzTraP2 interpolated the bands from 5456 irreducible k-points. The sums over the Fermi surface are at 300 K, without spin–orbit coupling. The plasma frequency is Drude's, unscreened. All electrons are taken to have one mean free path λ, which isn't calculated. Correlations that make electrons heavier are left out."], "caution": "The crystal's structure or ground state is in some doubt; see the notes after the results.", "structure": {"cell": {"a": 4.354, "c": 8.689}, "sites": [["La", "1a", 0, 0, 0], ["Y", "1b", 0, 0, 0.5], ["Ga", "1c", 0.5, 0.5, 0], ["Ga", "1d", 0.5, 0.5, 0.5], ["Ga", "4i", 0, 0.5, 0.2593]], "relaxed_in": "r²SCAN", "starting_structure": "a guess, made by putting other elements into another crystal's structure, and relaxing or resizing it with learned potentials"}, "values": {"plasma_frequency_eV": 6.21, "rms_fermi_velocity_1e5_m_per_s": 8.02, "resistivity_times_mean_free_path_1e-16_ohm_m2": 11.1, "lowest_plasma_frequency_eV": 6.17, "highest_plasma_frequency_eV": 6.28, "resistivity_times_mean_free_path_along_best_axis_1e-16_ohm_m2": 10.9, "resistivity_times_mean_free_path_along_worst_axis_1e-16_ohm_m2": 11.2}, "ground_state": {"method": "r²SCAN", "program": "dft", "energy_above_hull_meV_per_atom": 143, "magnetic_order": "none"}, "notes_on_the_results": {"notes": ["The plasma frequency is 6.17 eV in the ab plane and 6.28 along c, with a root mean square of 6.21. On their own k-mesh, these sums have 0.47 states per eV and atom at the Fermi level.", "The resistivity times λ is 11.2 × 10⁻¹⁶ Ω m² in the ab plane and 10.9 along c, with a harmonic mean of 11.1.", "The remaining notes are on the crystal's structure and ground state.", "Another structure of this formula, one from OQMD in space group P-6m2, lies 108 meV per atom below the crystal."]}, "run_times": {"this_property": ["r²SCAN single point with band energies, 2 runs (8 atoms, 294 k-points): 9 s (bands at 126 k-points) and 21 s (bands at 56 k-points) on 4 vCPUs.", "r²SCAN single point with band energies, 10 runs (8 atoms, 294 k-points): from 7 s (bands at 320 k-points) to 86 s (bands at 2,728 k-points) on 16 vCPUs, summing to 4.4 min.", "BoltzTraP2, band interpolation and Boltzmann transport, 5 runs (8 atoms, 5 bands): from 9 s (312 irreducible k-points) to 34 s (2,024 irreducible k-points) on 4 vCPUs (AMD EPYC), summing to 85 s.", "BoltzTraP2, band interpolation and Boltzmann transport (8 atoms, 5 bands, 5,456 irreducible k-points): 2.6 min on 32 vCPUs (AMD EPYC).", "Together these used 2.7 vCPU-hours."]}}